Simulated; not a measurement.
{"formula": "LaPtSn", "space_group": "P-62m", "property": "Bader charges", "method": {"name": "r²SCAN, with Bader's analysis of the density", "program": "our DFT code", "known_error": "In our tests on over 100 crystals, our DFT code's and VASP's mean charges of an element differed by 0.01 e in the median, and by about 0.3 e at most, in perchlorates, where our DFT code's match a calculation with all the electrons."}, "notes": ["Sites are numbered by element in the order of the structure's list, and are given only where an element's atoms differ by 0.05 e or more.", "A Bader charge is not an oxidation state: in a salt it's usually smaller, and in an alloy it also counts how the atoms share the space.", "Our own script averages the atoms' charges, and gives any maximum of the density on a bond between two like atoms of a non-metal or metalloid to those atoms.", "Electrons between the atoms, as in an electride, count as an atom's unless the density has a maximum there.", "The values leave out spin–orbit coupling."], "structure": {"cell": {"a": 7.69, "c": 4.202}, "sites": [["La", "3f", 0.4146, 0, 0], ["Pt", "1a", 0, 0, 0], ["Pt", "2d", "1/3", "2/3", 0.5], ["Sn", "3g", 0.7523, 0, 0.5]], "relaxed_in": "r²SCAN", "starting_structure": "a calculated one from the Materials Project"}, "values": {"mean_charges_e": {"La": 1.52, "Pt": -1.52, "Sn": 0.0}, "charges_of_unlike_sites_e": {"Pt1": -1.43, "Pt2": -1.57}, "mean_basin_volumes_Å3": {"La": 21.4, "Pt": 26.7, "Sn": 23.6}}, "ground_state": {"method": "r²SCAN", "program": "our DFT code", "energy_above_hull_meV_per_atom": 0, "magnetic_order": "none"}, "run_times": {"this_property": ["Our DFT code, r²SCAN single point with Bader charges (9 atoms, 588 k-points): 52 s on 4 vCPUs (AMD EPYC)."]}}